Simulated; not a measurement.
{"formula": "SmCoSi", "space_group": "P4/nmm", "property": "orbital make-up of the electronic states", "method": {"name": "r²SCAN, with Löwdin's projections of the states", "program": "our DFT code", "known_error": "In our tests on 61 crystals, our DFT code and VASP agreed within 0.05 eV on a centre and 1 point on a share nine times in ten, but another choice of orbitals often changes a share by 10 to 60% of itself, and typically moves a centre by 0.1 eV, or by 0.3 for an early metal's d and 0.7 for a metal's p."}, "notes": ["Our DFT code projects the states on free atoms' orbitals, made orthogonal by Löwdin's method, and our own script averages over energy, so counts and shares are approximate.", "A shell's centre is the mean energy of the middle 80% of its filled states, over all its element's atoms, and its marks are the means around their 10% and 90% points. Its count includes its share of the bonds, so a formally empty shell has one too.", "Energies are from the Fermi level, and states are counted down to −12 eV, or −17 for Sm 5d and Si 3p. A shell may have gaps between its marks, so its centre is a mean and needn't be a level. Weight in a distant band can pull a mark far out, and the centre too.", "Densities of states are of both spins, and are converged to about 5%, except beside narrow peaks and in dips. Those at the Fermi level are averaged over about 0.1 eV, so beside a steep edge they take in its tail.", "The rest of the states lies in shells that aren't named, such as most elements' outer s, or in no orbital, as between the atoms. Most metals' empty p shells aren't projected on, so their neighbours' counts and shares take in part of that weight.", "The d shell of Sm is wide enough to take in part of the neighbours' states, so its weight in the filled states and at the Fermi level can be too high.", "The remaining notes are on the crystal's structure and ground state.", "Sm is calculated as trivalent, with its 4f electrons held in the core, so their moment and levels are left out. Its PAW file is pslibrary's, regenerated with an added f projector that was set by agreement with VASP.", "r²SCAN can give a metal moments that are too large, or that the real one lacks, and can choose the wrong order."], "caution": "The crystal's structure or ground state is in some doubt; see the notes after the results.", "values": {"filled_shells": {"Sm 5d": {"electrons_per_atom": 2.3, "centre_eV": -2.19, "lower_mark_eV": -6.6, "upper_mark_eV": -0.4}, "Co 3d": {"electrons_per_atom": 7.9, "centre_eV": -2.11, "lower_mark_eV": -3.8, "upper_mark_eV": -0.8}, "Si 3p": {"electrons_per_atom": 3.0, "centre_eV": -3.1, "lower_mark_eV": -4.8, "upper_mark_eV": -1.0}}, "states_at_the_fermi_level_per_eV_per_atom": 0.35, "mean_states_per_eV_per_atom_in_ranges_from_the_fermi_level": {"−1.5 to 0 eV": 0.95, "−0.3 to 0 eV": 0.44, "0 to 0.3 eV": 0.4, "0 to 1.5 eV": 0.66}, "shares_at_the_fermi_level_percent": {"Sm 5d": 41, "Co 3d": 33, "Si 3p": 19, "the rest": 7}, "states_at_the_fermi_level_per_eV_per_atom_of_its_element": {"Sm 5d": 0.43, "Co 3d": 0.34, "Si 3p": 0.2}}, "structure": {"origin_choice": 2, "cell": {"a": 4.03, "c": 6.784}, "sites": [["Sm", "2c", 0.25, 0.25, 0.3116], ["Co", "2a", 0.75, 0.25, 0], ["Si", "2c", 0.25, 0.25, 0.8243]], "relaxed_in": "r²SCAN", "starting_structure": "a calculated one from the Materials Project"}, "ground_state": {"method": "r²SCAN", "program": "our DFT code", "energy_above_hull_meV_per_atom": 0, "magnetic_order_without_4f_moments": "antiferromagnetic"}, "notes_on_the_results": {"notes": ["Within 1.5 eV of the Fermi level the density of states, per eV and atom and averaged over about 0.1 eV, is highest (1.77) at −1.40 eV. It stays above half of that from −1.98 to −1.07 eV, which reaches beyond those 1.5 eV. Within 1.5 eV of the Fermi level it is lowest (0.29) at +0.10 eV.", "The remaining notes are on the crystal's structure and ground state.", "Learned potentials relaxed some other structures of this formula and put them higher, and DFT didn't calculate them, so one may still be lower.", "In its magnetic order, a distortion strains the crystal by up to 0.9%, which is averaged out in the structure that is given."]}, "run_times": {"this_property": ["Our DFT code, r²SCAN single point with density of states (12 atoms, 252 k-points, 1,440-point k-mesh for the density of states, spin-polarised): 85 s on 16 vCPUs (AMD EPYC)."]}}